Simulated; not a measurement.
{"formula": "LaPrH2Cl4", "space_group": "P-6m2", "property": "effective masses", "method": {"name": "r²SCAN+rVV10 without spin–orbit coupling or phonons, as the bare bands' conductivity masses, averaged over each edge's carriers at 300 K", "program": "Our DFT code and BoltzTraP2 26.3.1"}, "notes": ["A carrier's mass is the harmonic mean over directions.", "The distance to the next band is the least at one k-point, among the states within 0.1 eV of the edge.", "Real 4f levels, which are left out, can lie within the gap, and then take the place of a band edge.", "Values are capped at 50 mₑ. A heavier mass is only rough, and the interpolation's noise can make it far too light.", "The remaining notes are on the crystal's structure and ground state.", "Pr is calculated as trivalent, with its 4f electrons held in the core, so their moment and levels are left out. Its PAW file is pslibrary's, regenerated with an added f projector that was set by agreement with VASP.", "The gap in r²SCAN+rVV10 is usually too narrow, but the 4f levels that are left out, above all Pr's and Tb's, can really lie inside a wide gap, and make the real one narrower still."], "caution": "Some of these results are doubtful; see the notes after them.", "values": {"electron_mass_mₑ": 4.8, "electron_masses_by_direction_mₑ": {"in the ab plane": 3.2, "along c": "over 50"}, "electron_density_of_states_mass_mₑ": 6.6, "effective_density_of_conduction_states_at_300_K_per_cm3": 4.3e+20, "conduction_bottom_at": "K", "distance_to_the_next_conduction_band_eV": 0.11, "hole_mass_mₑ": 5.7, "hole_masses_by_direction_mₑ": {"in the ab plane": 4.1, "along c": 28}, "hole_density_of_states_mass_mₑ": 5.8, "effective_density_of_valence_states_at_300_K_per_cm3": 3.5e+20, "valence_top_at": "Γ", "distance_to_the_next_valence_band_eV": 0.18}, "structure": {"cell": {"a": 3.994, "c": 12.88}, "sites": [["La", "1a", 0, 0, 0], ["Pr", "1b", 0, 0, 0.5], ["H", "1c", "1/3", "2/3", 0], ["H", "1f", "2/3", "1/3", 0.5], ["Cl", "2h", "1/3", "2/3", 0.3623], ["Cl", "2i", "2/3", "1/3", 0.1392]], "relaxed_in": "r²SCAN+rVV10", "starting_structure": "a calculated one from the Open Quantum Materials Database"}, "ground_state": {"method": "r²SCAN+rVV10", "program": "our DFT code", "energy_above_hull_meV_per_atom": 7, "magnetic_order_without_4f_moments": "none"}, "notes_on_the_results": {"notes": ["Electrons, whose edge lies at K: 3.20 mₑ in the ab plane and 1100 along c, with a harmonic mean of 4.80. Their density-of-states mass, with all bands and valleys, is 6.63 mₑ. At the edge's own wavevector, the next band lies 0.26 eV higher. Among the states within 0.1 eV of the edge, that vertical distance falls to about 0.11 eV.", "HSE06 puts the conduction bottom at Γ, so the electrons' masses may differ from these."], "on_the_method": {"known_error": "We have no test on bands as narrow as its electrons' and holes', whose masses depend strongly on the functional, and whose real carriers often hop as small polarons."}}, "run_times": {"this_property": ["Our DFT code, r²SCAN+rVV10 single point with band energies, 2 runs (8 atoms, 72 k-points): 22 s (bands at 48 k-points) and 30 s (bands at 100 k-points) on 4 vCPUs (Intel Xeon).", "Our DFT code, r²SCAN+rVV10 single point with band energies, 2 runs (8 atoms, 72 k-points, bands at 320 k-points): 10 to 11 s each on 16 vCPUs (Intel Xeon).", "BoltzTraP2, band interpolation and Boltzmann transport (8 atoms, 9 bands, 108 irreducible k-points): 6 s on 4 vCPUs (Intel Xeon).", "Together these used 9.5 vCPU-minutes."]}}